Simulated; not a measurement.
{"formula": "Rb2PaO4", "space_group": "I4/mmm", "property": "relaxed structure and formation energy", "method": {"name": "r²SCAN", "program": "dft", "known_error": "On compounds of Pa to Cm in our tests, with or without rVV10, it missed over 50 measured formation enthalpies by 0.07 to 0.08 eV per atom and 147 volumes by 2.2% on average. Its competing phases and elements may have used any of our builds. Put on one zero, their energies agreed within 0.13 meV per atom in nine of ten, but about one magnetic run in fifty ended in another state."}, "notes": ["A learned potential took the relaxation's first steps, and DFT finished it. No distortion of lower symmetry was looked for, except any that an order of spins or orbitals brings, so the crystal may be unstable against one.", "The values with spin–orbit coupling rest on a further run, with no atom moved and the spins started along c. All the others leave it out. With Pa to Cm we haven't tested the coupling's effect on the formation energy against measurement, and it can differ much between functionals and between programs.", "The hull is built from a list of measured and predicted phases of these elements, in the same method. Most of those were relaxed by a learned potential and then loosely by DFT, which in a few left the potential's cell as it was.", "In our tests the cohesive energies of Th to Cm missed by up to 1 eV per atom.", "The states at the Fermi level are averaged over about 0.1 eV.", "A label such as O1 counts that element's sites, in the structure's order.", "The formation energy is relative to bcc Rb, tetragonal Pa and O₂ molecules.", "Our list of phases has no other structure of this formula, so none was compared.", "Few compounds of Pa have been made, so a missing competing phase is likelier than usual.", "Protactinium has no stable isotope, so this crystal is radioactive.", "Without a U, r²SCAN can turn an insulating oxide or halide with moments into a metal.", "r²SCAN can give a metal moments that are too large, or that the real one lacks, and can choose the wrong order."], "caution": "Some of these results are doubtful; see the notes after them.", "values": {"formation_energy_eV_per_atom": -2.659, "energy_above_hull_meV_per_atom": 72, "cohesive_energy_eV_per_atom": 5.41, "band_gap_eV": 0.0, "states_at_fermi_level_per_eV_per_atom": 0.23, "unenhanced_sommerfeld_coefficient_mJ_per_K2_per_mol_of_atoms": 0.54, "density_g_per_cm3": 5.62, "volume_Å3_per_atom": 19.66, "magnetic_order": "ferromagnetic", "kind_of_order_is_decided_in_this_method": false, "net_moment_μB_per_formula_unit": 1.0, "formation_energy_with_spin_orbit_eV_per_atom": -2.704, "band_gap_with_spin_orbit_eV": 0.0, "states_at_fermi_level_with_spin_orbit_per_eV_per_atom": 0.46, "dimensions_of_bonding": 3, "is_polar": false, "nearest_neighbours_Å": {"Pa–O": 2.01, "Rb–O": 2.85}, "neighbours": {"Rb": "9 O (1 at 2.85, 4 at 3.07 and 4 at 3.14 Å)", "Pa": "6 O (2 at 2.01 and 4 at 2.22 Å) [PaO₆ octahedron, uneven bonds]", "O1": "2 Pa at 2.22 Å (180° apart) and 4 Rb at 3.07 Å", "O2": "1 Pa at 2.01 Å and 5 Rb (1 at 2.85 and 4 at 3.14 Å)"}, "shortest_distances_of_other_pairs_Å": {"Rb–Pa": 3.79}, "lowest_mixture_of_other_formulas": [{"formula": "RbPaO3", "space_group": "Pm-3m", "share_of_atoms": 0.476, "formation_energy_eV_per_atom": -3.357, "structure_is_from": "the Materials Project"}, {"formula": "Rb3PaO4", "space_group": "P2/c", "share_of_atoms": 0.381, "formation_energy_eV_per_atom": -2.624, "structure_is_by_analogy": true}, {"formula": "RbO2", "space_group": "Immm", "share_of_atoms": 0.143, "formation_energy_eV_per_atom": -0.936, "structure_is_by_analogy": true}], "energy_above_that_mixture_meV_per_atom": 72}, "structure": {"cell": {"a": 4.436, "c": 13.986}, "sites": [["Rb", "4e", 0, 0, 0.3478], ["Pa", "2a", 0, 0, 0], ["O", "4c", 0, 0.5, 0], ["O", "4e", 0, 0, 0.1437]], "relaxed_in": "r²SCAN", "before_relaxation": {"source": "a calculated one from the Alexandria database", "space_group": "I4/mmm", "cell": {"a": 4.465, "c": 14.201}, "sites": [["Rb", "4e", 0, 0, 0.3468], ["Pa", "2a", 0, 0, 0], ["O", "4c", 0, 0.5, 0], ["O", "4e", 0, 0, 0.1424]]}}, "notes_on_the_results": {"notes": ["Through its 6 O, Pa shares corners with 4 Pa (Pa–O–Pa 180°). That count leaves out Rb.", "The relaxed crystal is itself among the listed phases, one built by analogy with a form of Rb₂UO₄.", "The magnetic order is undecided, since the lowest states are too close to rank with confidence.", "It has no gap, as the valence and conduction bands overlap, by at least 0.31 eV.", "With spin–orbit coupling it has no gap, as the valence and conduction bands, of both spins together, overlap by at least 0.81 eV. Without it there is none, as they overlap by at least 0.31 eV. The two overlaps come from different k-points, so a change in them needn't all be the coupling's.", "Spin–orbit coupling takes its largest spin moment from 0.27 to 0.07 μB."]}, "run_times": {"relaxation_and_ground_state": ["The learned potential PET-MAD, first guess at the structure, which DFT may not use (7 atoms): 10 s on 4 vCPUs (AMD EPYC).", "r²SCAN single point, 10 runs: from 7 s (7 atoms, 243 k-points, light settings) to 32 s (14 atoms, 128 k-points, spin-polarised, light settings) on 4 vCPUs (Intel Xeon), summing to 2.7 min.", "r²SCAN single point, 5 runs (14 atoms, spin-polarised): from 8 s to 30 s (both of those: 144 k-points, light settings) on 16 vCPUs (Intel Xeon), summing to 89 s.", "r²SCAN relaxation (7 atoms, 288 k-points, spin-polarised, 6 steps): 14 s on 16 vCPUs (Intel Xeon).", "r²SCAN single point with band energies, 2 runs (7 atoms, 784 k-points, spin-polarised): 7 s (bands at 172 k-points) and 24 s (bands at 544 k-points) on 16 vCPUs.", "r²SCAN single point with band energies, 3 runs (7 atoms, 784 k-points, spin-polarised): from 26 s (bands at 24 k-points) to 30 s (bands at 10 k-points) on 4 vCPUs (Intel Xeon), summing to 82 s.", "r²SCAN single point with density of states (7 atoms, 147 k-points, 1,176-point k-mesh for the density of states, spin-polarised): 10 s on 16 vCPUs (Intel Xeon).", "r²SCAN+SOC single point with density of states (7 atoms, 147 k-points, 1,176-point k-mesh for the density of states): 26 s on 16 vCPUs (Intel Xeon).", "r²SCAN+SOC single point with band energies (7 atoms, 147 k-points, bands at 12 k-points): 50 s on 4 vCPUs (Intel Xeon).", "Together these used 66 vCPU-minutes."]}}